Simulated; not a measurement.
{"formula": "AgSeS2O8", "space_group": "C2/m", "property": "a calculation that gave no result", "of": {"calculation": "magnetocrystalline anisotropy", "settings": {"functional": "r2SCAN", "self-consistent": false}}, "method": {"name": "magnetocrystalline anisotropy, for the crystal as relaxed in r²SCAN+rVV10", "program": "dft"}, "notes": ["The remaining notes are on the crystal's structure and ground state.", "Where the moments lie on non-metals, the gap in r²SCAN+rVV10 can be far narrower than a hybrid functional's.", "r²SCAN+rVV10 can choose the wrong magnetic order, or give one to a crystal that really has none."], "caution": "The crystal's structure or ground state is in some doubt; see the notes after the results.", "structure": {"cell": {"a": 8.766, "b": 5.104, "c": 7.324, "beta": 100.25}, "sites": [["Ag", "2a", 0, 0, 0], ["Se", "2c", 0, 0, 0.5], ["S", "4i", 0.3748, 0, 0.263], ["O", "4i", 0.2907, 0, 0.0751], ["O", "4i", 0.2886, 0, 0.4125], ["O", "8j", 0.0148, 0.2608, 0.7162]], "relaxed_in": "r²SCAN+rVV10", "starting_structure": "a calculated one from the Alexandria database"}, "ground_state": {"method": "r²SCAN+rVV10", "program": "dft", "energy_above_hull_meV_per_atom": 111, "magnetic_order": "antiferromagnetic"}, "notes_on_the_results": {"notes": ["The anisotropy is not settled, since second variation couldn't be solved, and self-consistent runs alone aren't made for an order of so low a symmetry. The finest k-mesh has 48 points, with a smearing of 0.05 eV.", "The remaining notes are on the crystal's structure and ground state.", "The crystal's relaxation moved far from the starting structure.", "The crystal's strongest bonds, judged by their lengths, formed layers before its relaxation, and now form a three-dimensional network."]}, "run_times": {"this_calculation": ["r²SCAN single point with force-theorem magnetic anisotropy, stopped by an error (24 atoms, 48 k-points, spin-polarised): 50 s on 16 vCPUs (AMD EPYC).", "r²SCAN single point (24 atoms, 48 k-points, spin-polarised): 10 s on 16 vCPUs (AMD EPYC).", "pymatgen, Ewald sums of magnetic dipoles: 1 s on 4 vCPUs (Intel Xeon).", "Together these used 16 vCPU-minutes."]}}